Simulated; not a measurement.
{"formula": "Ba3In2Sb4", "space_group": "C2/m", "property": "orbital make-up of the electronic states", "method": {"name": "r²SCAN+rVV10, with Löwdin's projections of the states", "program": "our DFT code", "known_error": "In our tests on 61 crystals, our DFT code and VASP agreed within 0.05 eV on a centre and 1 point on a share nine times in ten, but another choice of orbitals often changes a share by 10 to 60% of itself, and typically moves a centre by 0.1 eV, or by 0.3 for an early metal's d and 0.7 for a metal's p."}, "notes": ["Our DFT code projects the states on free atoms' orbitals, made orthogonal by Löwdin's method, and our own script averages over energy, so counts and shares are approximate.", "A shell's centre is the mean energy of the middle 80% of its filled states, over all its element's atoms, and its marks are the means around their 10% and 90% points. Its count includes its share of the bonds, so a formally empty shell has one too.", "Energies are from the Fermi level, and states are counted down to −17 eV. A shell may have gaps between its marks, so its centre is a mean and needn't be a level. Weight in a distant band can pull a mark far out, and the centre too.", "Densities of states are of both spins, and are converged to about 5%, except beside narrow peaks and in dips. Those at the Fermi level are averaged over about 0.1 eV, so beside a steep edge they take in its tail.", "The rest of the states lies in shells that aren't named, such as most elements' outer s, or in no orbital, as between the atoms. Most metals' empty p shells aren't projected on, so their neighbours' counts and shares take in part of that weight.", "The empty d shell of Ba is projected on for the shares, and not for the counts.", "The d shell of Ba is wide enough to take in part of the neighbours' states, so its weight at the Fermi level can be too high.", "These states are calculated without spin–orbit coupling, which would split Ba 5p, In 5p and Sb 5p."], "caution": "The crystal's structure or ground state is in some doubt; see the notes after the results.", "values": {"filled_shells": {"Ba 5p": {"electrons_per_atom": 6.0, "centre_eV": -13.88, "lower_mark_eV": -14.2, "upper_mark_eV": -13.3}, "In 5s": {"electrons_per_atom": 1.2, "centre_eV": -6.1, "lower_mark_eV": -10.0, "upper_mark_eV": -3.9}, "In 5p": {"electrons_per_atom": 1.9, "centre_eV": null, "lower_mark_eV": null, "upper_mark_eV": -1.5}, "Sb 5s": {"electrons_per_atom": 1.7, "centre_eV": -8.82, "lower_mark_eV": -10.3, "upper_mark_eV": -5.5}, "Sb 5p": {"electrons_per_atom": 4.2, "centre_eV": -1.94, "lower_mark_eV": -4.6, "upper_mark_eV": -0.7}}, "states_at_the_fermi_level_per_eV_per_atom": 0.11, "mean_states_per_eV_per_atom_in_ranges_from_the_fermi_level": {"−1.5 to 0 eV": 0.62, "−0.3 to 0 eV": 0.11, "0 to 0.3 eV": 0.099, "0 to 1.5 eV": 0.39}, "shares_at_the_fermi_level_percent": {"Sb 5p": 46, "In 5s": 17, "Ba 5d": 16, "In 5p": 12, "Sb 5s": 3, "the rest": 6}, "states_at_the_fermi_level_per_eV_per_atom_of_its_element": {"Ba 5d": 0.051, "In 5s": 0.082, "In 5p": 0.061, "Sb 5s": 0.008, "Sb 5p": 0.11}}, "structure": {"cell": {"a": 15.607, "b": 4.701, "c": 10.699, "beta": 123.57}, "sites": [["Ba", "2a", 0, 0, 0], ["Ba", "4i", 0.3747, 0, 0.2767], ["In", "4i", 0.3186, 0, 0.6589], ["Sb", "4i", 0.0975, 0, 0.4078], ["Sb", "4i", 0.3134, 0, 0.9144]], "relaxed_in": "r²SCAN+rVV10", "starting_structure": "a calculated one from the Alexandria database"}, "ground_state": {"method": "r²SCAN+rVV10", "program": "our DFT code", "energy_above_hull_meV_per_atom": 36, "magnetic_order": "none"}, "notes_on_the_results": {"notes": ["Part of In 5p lies far down, among the s bands, which pull its lower mark down to −9.8 eV, and can pull its centre too, which comes out at −4.18 eV, so neither is given as a value.", "Within 1.5 eV of the Fermi level the density of states, per eV and atom and averaged over about 0.1 eV, is highest (1.04) at −1.20 eV. It stays above half of that from −2.58 to −0.68 eV, which reaches beyond those 1.5 eV. Within 1.5 eV of the Fermi level it is lowest (0.076) at +0.50 eV.", "The remaining notes are on the crystal's structure and ground state.", "Another structure of this formula, one from Alexandria in space group Pnnm, lies 25 meV per atom below the crystal."]}, "run_times": {"this_property": ["Our DFT code, r²SCAN+rVV10 single point with density of states, 2 runs (9 atoms, 8×8×8 k-mesh, 15×15×15 k-mesh for the density of states): 4.1 to 7.0 min each on 16 vCPUs (Intel Xeon).", "Of these, the runs added for the analysis of the shells (methods run: r²SCAN+rVV10) used 66 vCPU-minutes.", "Of these, the runs added for the analysis of the Fermi level (methods run: r²SCAN+rVV10) used 1.9 vCPU-hours.", "A calculation may also rest on runs that weren't added for it."]}}